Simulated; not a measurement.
{"material": "amorphous Si₃₈B₃₄Al₂₈ oxide", "nominal_atomic_percent": {"Al": 10.41, "B": 12.64, "O": 62.83, "Si": 14.13}, "how_its_cells_were_made": "The learned potential PET-MAD-S 1.6 cooled 6 melts of about 100 atoms (starting temperature 4200 to 4500 K) at 120 K/ps, with its pressure corrected to DFT's, to 45% of their starting temperature, and then to 300 K in a few ps. VASP, in r²SCAN+rVV10 without spin, then relaxed each glass's atoms and volume at 0 K. Springs kept the hot anions from pairing. So fast a quench leaves more disorder than a real glass has, and the composition may really crystallise or unmix.", "cell": "Number 3 of 6. One cell's values scatter about the glass's.", "atoms_in_the_cell": {"Al": 10, "B": 12, "O": 61, "Si": 14}, "structure": {"method": "A learned potential's quench, last relaxed in r²SCAN+rVV10 by our DFT code.", "cubic_cell_side_angstrom": 11.277, "positions_angstrom": {"Al": [[1.06, 4.59, 8.8], [11.21, 5.15, 0.75], [3.46, 3.77, 4.36], [8.49, 10.32, 10.55], [9.14, 4.17, 4.94], [7.09, 7.74, 4.27], [8.1, 3.21, 9.82], [4.58, 6.76, 10.61], [8.88, 2.94, 1.72], [10.04, 1.71, 5.72]], "B": [[0.33, 9.45, 3.7], [2.5, 1.69, 2.7], [8.66, 1.23, 8.26], [3.01, 4.63, 10.51], [3.01, 10.87, 10.12], [10.75, 3.25, 10.71], [9.28, 10.05, 8.2], [0.6, 0.58, 3.83], [9.37, 0.36, 1.0], [2.47, 8.8, 11.09], [7.07, 1.42, 0.22], [4.85, 1.23, 3.8]], "O": [[9.98, 6.58, 8.44], [2.96, 3.32, 10.73], [8.63, 7.0, 10.68], [6.13, 6.59, 5.16], [7.38, 2.58, 2.61], [5.17, 9.97, 1.11], [7.99, 0.42, 0.47], [9.17, 9.02, 9.17], [0.47, 5.39, 7.09], [10.19, 3.69, 0.75], [4.67, 4.32, 5.42], [10.42, 9.45, 4.36], [2.65, 1.63, 1.37], [3.66, 4.35, 2.75], [3.47, 9.31, 2.97], [10.31, 6.33, 1.61], [6.51, 4.88, 7.21], [5.04, 0.03, 3.3], [10.65, 7.69, 6.18], [9.73, 1.33, 1.82], [9.78, 2.95, 9.76], [11.09, 0.7, 4.9], [9.52, 1.44, 7.29], [2.52, 5.28, 9.45], [9.87, 10.52, 0.4], [0.54, 2.3, 10.92], [1.21, 3.21, 7.72], [9.35, 4.39, 3.17], [3.63, 1.94, 3.63], [5.8, 1.86, 4.58], [10.72, 3.38, 5.62], [1.05, 8.31, 3.46], [8.21, 6.86, 3.26], [7.43, 7.12, 8.35], [7.31, 4.92, 9.81], [5.05, 6.15, 9.06], [1.48, 4.95, 1.41], [1.33, 1.65, 3.36], [8.6, 2.31, 4.89], [8.15, 8.56, 5.4], [7.63, 1.97, 8.7], [5.84, 0.98, 11.19], [0.1, 4.65, 10.28], [3.71, 5.41, 0.23], [0.86, 10.64, 3.24], [6.1, 6.76, 0.18], [6.09, 8.86, 3.38], [9.25, 5.47, 6.07], [9.65, 9.96, 6.94], [7.98, 5.18, 1.2], [7.19, 4.18, 4.8], [4.33, 10.56, 9.94], [3.07, 6.84, 2.43], [2.61, 0.89, 10.12], [6.84, 9.84, 10.36], [7.59, 2.69, 0.16], [3.5, 8.04, 10.71], [2.08, 9.9, 10.35], [1.78, 8.6, 0.98], [8.86, 11.19, 8.9], [1.96, 3.96, 5.18]], "Si": [[7.45, 6.0, 11.21], [10.35, 6.29, 6.88], [6.47, 5.8, 8.51], [9.66, 8.88, 5.65], [7.16, 2.62, 4.16], [9.0, 5.82, 2.38], [5.0, 9.78, 2.7], [2.96, 5.38, 1.78], [8.8, 7.41, 9.14], [0.86, 3.88, 6.31], [2.09, 2.01, 11.13], [5.57, 10.62, 10.96], [2.34, 8.28, 2.46], [6.04, 5.09, 5.63]]}}, "density": {"method": "The volume that VASP's r²SCAN+rVV10 gave after the learned potential's quench.", "known_error": "It was 4% from the measured density (root mean square) in 45 oxide glasses and dense films.", "caution": "Some of these results are doubtful; see the notes after them.", "g_per_cm3": 2.05, "notes_on_the_results": {"caution": ["In this cell, 10% of the volume lies over 2.2 Å from any atom, where another cell of this glass has 3%. Such holes can put the density, the conductivity and the dielectric constants far under a dense film's."]}}, "thermal_conductivity": {"method": "Calculated by the harmonic theory of Allen and Feldman, in r²SCAN+rVV10 without spin, by our plane-wave PAW DFT code. That relaxed the cell's atoms again at its volume, to 0.003 eV/Å, and found its force constants by perturbation theory, at 500 eV and Γ. They were interpolated to 4×4×4 wavevectors, with the long-ranged forces of the Born charges. A mode's diffusivity sums its couplings to the others by the heat flux, and we gave that sum's delta function a Gaussian's standard deviation of 1.7 meV, which is four spacings of the lower half of the modes. The modes have Bose–Einstein statistics, and the structure is frozen at every temperature. Anharmonicity, the long free paths of sound waves, any electrons' heat and a film's interfaces are left out.", "known_error": "It usually reads low, and it failed its check on films. For about 55 bulk oxide glasses at room temperature, it gave a median 0.8 of the measured value, and 0.65 to 1.1 for eight in ten. About a quarter of those were measured as diffusivities, which we multiplied by our own heat capacities. For 19 oxide and nitride films the median was 0.8 too, but that range was 0.5 to 1.6, and it predicted the changes between one laboratory's films no better than assuming none. In–Zn and In–Ga–Zn oxides read 0.45 to 0.75, and no oxide of Hf or Zr could be checked. Other temperatures are nearly unchecked, and the cold values can be much lower still, as Si₃N₄'s was at 100 K.", "at_300_k_w_per_m_k": 0.729, "along_x_y_and_z_at_300_k_w_per_m_k": [0.703, 0.755, 0.729], "by_temperature_w_per_m_k": {"100 K": 0.369, "150 K": 0.505, "200 K": 0.603, "250 K": 0.675, "300 K": 0.729, "400 K": 0.804, "500 K": 0.852, "600 K": 0.883}}, "dielectric_response": {"method": "Perturbation theory in r²SCAN+rVV10 by our DFT code, on a shifted 2×2×2 mesh, with the ions' part from the harmonic modes at Γ. One soft mode can dominate that part in a cell.", "known_error": "These weren't themselves checked against measurements. In 356 oxide cells both constants were a median 2% above those of a method in VASP, whose static constant erred by about 25% against measured oxides. That one was 1.6 to 1.8 times too high for five of nine films with much La or Zr, and only 0.4 to 0.6 of the four highest measured constants, those of Nb₂O₅, SrTa₂O₆, LaLuO₃ and a bismuth borate.", "electronic_dielectric_constant": 2.12, "static_dielectric_constant": 3.97, "mean_born_charges_e": {"Al": 2.67, "B": 2.18, "O": -1.58, "Si": 3.11}}, "run_times": ["r²SCAN+rVV10 relaxation, perturbation theory with a field and Allen–Feldman sums in our DFT code (97 atoms): 519 s on 16 vCPUs (AMD EPYC)."]}